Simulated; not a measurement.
{"material": "amorphous Al₀.₆B₀.₄O₀.₃₃N₀.₇₈ on Si", "family": "amorphous insulators on silicon, germanium and other cubic channels", "design": {"channel": "Si", "host": "Al", "guest": "B", "share": 0.4, "nitrogen": 0.7}, "what": "one periodic stack of amorphous Al₀.₆B₀.₄O₀.₃₃N₀.₇₈ and Si(001), with two interfaces", "formula": "Al45B30N67O28Si88", "method": "A stack is periodic, with two abrupt interfaces on Si(001), and has no native oxide, interlayer, hydrogen or fixed charge. The insulator has just enough extra anions to take the electrons of the faces' cut bonds. The insulator was melted and quenched between the faces by the learned potential PET-MAD, with every mass set to 25 u, under restraints that keep the channel whole, its back bonds free of anions, the anions apart and the film unpolarised. Then r²SCAN relaxed it for up to about eight steps at one k-point, with the channel's inner planes held, and lined up the two sides by the potentials at their atoms. The insulator's edges are medians over 6 cells of the glass alone, which PET-MAD quenched and r²SCAN relaxed. They are from PBE0 with 1/ε∞ of exact exchange, in one snapshot of PET-MAD's zero-point and 300 K vibrations. The channel's edges are HSE06's at r²SCAN's lattice, with the valence edge raised as spin–orbit coupling raises r²SCAN's. The code is our DFT code, but for the channel's lattice and spin–orbit shift and the glass's ε∞, which are VASP's.", "check_against_measurements": {"summary": "This method failed its check, against internal photoemission from one group on 12 channels and photoemission from seven groups on silicon. Between channels, a change in the insulator's conduction edge over the channel's valence edge was 0.68 eV off (root mean square), where 0.5 was allowed and predicting no change gives 0.70. A change of insulator was 0.69 eV off for electrons, against 0.64, and 0.87 for holes, against 0.92. Without silica, both were about twice as far off as predicting no change. Against internal photoemission, the conduction edges of insulators other than silica lay 0.5 eV too low on silicon, on average, and 0.5 eV too high on germanium. Barriers for holes were 0.7 eV too high on average, and Al₂O₃'s and HfO₂'s on silicon 0.9 to 2.3 eV too high. Nine of the alloy channels weren't compared, SiGe among them. The channel's gap, which the barrier for electrons subtracts, is unchecked, as are the density, the permittivity and the bonds.", "properties": {}}, "caveats": ["The potential feels no long-range field, and it sets where the ions near the interface end up, and so the interface's dipole. Melting eight pairs again in r²SCAN moved their mean barriers by up to 0.7 eV, and the standard errors leave that out.", "A stack has a gap if r²SCAN gives it over 0.3 eV at its one k-point. The others are averaged in, and the mean is unsound if they are the majority.", "By our own rule, a cell is partly crystallised if its cations' strongest Bragg peak is over half a perfect crystal's. Glassy ones have 0.15 to 0.4 of it, and some lie between.", "The hybrid's gaps of these glasses can miss those of real films by about 2 eV either way. Silica's is 9.9 eV against a measured 8.9 (Afanas'ev and Stesmans, 2000)."], "why_null": "On silicon, melts by this potential put the conduction edges of Al₂O₃, AlN and ZrO₂ 0.9 to 1.7 eV below those from internal photoemission, so such melts' barriers are left null where the cations are mostly Al or mostly Zr.", "against_photoemission": "This very pair wasn't compared. In the check's AlN on Si, the insulator's conduction edge over the channel's valence edge is 1.70 eV below one group's measured value, and the barrier for holes is 0.53 eV below what follows from that group's gap of the insulator. Nitrogen moves the valence edge, and this design may miss by another amount.", "this_stack": {"electron_barrier_ev": null, "hole_barrier_ev": null, "r2scan_gap_at_one_k_point_ev": 0.161}, "mean_of_all_stacks": {"electron_barrier_ev": null, "hole_barrier_ev": null, "percent_with_a_gap": 70.0}, "partly_crystallised": false, "strongest_bragg_peak_of_the_cations": 0.138, "mean_atom_of_the_channel_faces": {"bonds_to_insulator_anions": 1.875, "bonds_to_insulator_cations": 0.375, "bonds_along_the_face": 0.125, "share_with_under_four_bonds": 0.0}, "largest_force_left_ev_angstrom": 0.099, "quench_ps": 13.8, "structure_from_learned_potential": {"lattice_angstrom": [[10.88, 0.0, 0.0], [0.0, 10.88, 0.0], [0.0, 0.0, 32.419]], "sites_fractional": [["Si", 0.9911, 0.9699, 0.4157], ["Si", 0.2779, 0.2684, 0.4304], ["Si", 0.9284, 0.4461, 0.4176], ["Si", 0.285, 0.7869, 0.4084], ["Si", 0.514, 0.982, 0.418], ["Si", 0.783, 0.2788, 0.415], ["Si", 0.483, 0.4765, 0.4217], ["Si", 0.7735, 0.7634, 0.4214], ["Si", 0.1209, 0.3682, 0.3862], ["Si", 0.3823, 0.1273, 0.3821], ["Si", 0.1275, 0.8769, 0.3705], ["Si", 0.3828, 0.6207, 0.3763], ["Si", 0.6242, 0.3742, 0.3771], ["Si", 0.8848, 0.1243, 0.3772], ["Si", 0.634, 0.8642, 0.3738], ["Si", 0.8716, 0.6174, 0.3776], ["Si", 0.006, 0.2534, 0.3367], ["Si", 0.2566, 0.0098, 0.3354], ["Si", 0.9975, 0.7443, 0.3348], ["Si", 0.2444, 0.4959, 0.3391], ["Si", 0.4987, 0.2486, 0.3362], ["Si", 0.7532, 0.0021, 0.3355], ["Si", 0.5011, 0.747, 0.334], ["Si", 0.7454, 0.5002, 0.3348], ["Si", 0.125, 0.125, 0.2936], ["Si", 0.375, 0.375, 0.2936], ["Si", 0.125, 0.625, 0.2936], ["Si", 0.375, 0.875, 0.2936], ["Si", 0.625, 0.125, 0.2936], ["Si", 0.875, 0.375, 0.2936], ["Si", 0.625, 0.625, 0.2936], ["Si", 0.875, 0.875, 0.2936], ["Si", 0.0, 0.0, 0.2517], ["Si", 0.25, 0.25, 0.2517], ["Si", 0.0, 0.5, 0.2517], ["Si", 0.25, 0.75, 0.2517], ["Si", 0.5, 0.0, 0.2517], ["Si", 0.75, 0.25, 0.2517], ["Si", 0.5, 0.5, 0.2517], ["Si", 0.75, 0.75, 0.2517], ["Si", 0.125, 0.375, 0.2097], ["Si", 0.375, 0.125, 0.2097], ["Si", 0.125, 0.875, 0.2097], ["Si", 0.375, 0.625, 0.2097], ["Si", 0.625, 0.375, 0.2097], ["Si", 0.875, 0.125, 0.2097], ["Si", 0.625, 0.875, 0.2097], ["Si", 0.875, 0.625, 0.2097], ["Si", 0.0, 0.25, 0.1678], ["Si", 0.25, 0.0, 0.1678], ["Si", 0.0, 0.75, 0.1678], ["Si", 0.25, 0.5, 0.1678], ["Si", 0.5, 0.25, 0.1678], ["Si", 0.75, 0.0, 0.1678], ["Si", 0.5, 0.75, 0.1678], ["Si", 0.75, 0.5, 0.1678], ["Si", 0.125, 0.125, 0.1258], ["Si", 0.375, 0.375, 0.1258], ["Si", 0.125, 0.625, 0.1258], ["Si", 0.375, 0.875, 0.1258], ["Si", 0.625, 0.125, 0.1258], ["Si", 0.875, 0.375, 0.1258], ["Si", 0.625, 0.625, 0.1258], ["Si", 0.875, 0.875, 0.1258], ["Si", 0.0039, 0.999, 0.0824], ["Si", 0.2513, 0.2465, 0.083], ["Si", 0.9983, 0.506, 0.0832], ["Si", 0.2446, 0.753, 0.0801], ["Si", 0.4949, 0.0095, 0.0831], ["Si", 0.7454, 0.2511, 0.0824], ["Si", 0.4982, 0.505, 0.0822], ["Si", 0.7451, 0.7545, 0.0841], ["Si", 0.1197, 0.3694, 0.0437], ["Si", 0.3795, 0.1352, 0.0364], ["Si", 0.1189, 0.879, 0.0337], ["Si", 0.3761, 0.6316, 0.0381], ["Si", 0.6218, 0.381, 0.0393], ["Si", 0.8774, 0.125, 0.0423], ["Si", 0.6155, 0.8787, 0.0432], ["Si", 0.8764, 0.6415, 0.0416], ["Si", 0.9742, 0.2756, 0.9983], ["Si", 0.2723, 0.9879, 0.9945], ["Si", 0.9694, 0.7701, 0.9879], ["Si", 0.2612, 0.4768, 0.0038], ["Si", 0.4861, 0.2848, 0.9898], ["Si", 0.7624, 0.9809, 0.0032], ["Si", 0.4833, 0.7834, 0.9945], ["Si", 0.7751, 0.4931, 0.0031], ["B", 0.6725, 0.527, 0.5702], ["Al", 0.0637, 0.6501, 0.5524], ["O", 0.9211, 0.7863, 0.6183], ["Al", 0.7836, 0.9639, 0.8599], ["N", 0.6103, 0.2506, 0.8623], ["B", 0.8796, 0.7454, 0.8648], ["N", 0.7905, 0.3012, 0.7916], ["Al", 0.0773, 0.4428, 0.7767], ["N", 0.2052, 0.5133, 0.9543], ["Al", 0.9257, 0.1876, 0.9037], ["Al", 0.7922, 0.0077, 0.5606], ["N", 0.882, 0.3919, 0.984], ["B", 0.0501, 0.4295, 0.8709], ["B", 0.0421, 0.082, 0.5749], ["Al", 0.665, 0.2058, 0.8121], ["N", 0.7278, 0.2795, 0.6971], ["Al", 0.2672, 0.3108, 0.8369], ["N", 0.3583, 0.45, 0.815], ["Al", 0.2715, 0.4648, 0.5843], ["Al", 0.6967, 0.1447, 0.6595], ["N", 0.507, 0.2706, 0.5182], ["Al", 0.5315, 0.4337, 0.5072], ["N", 0.1722, 0.0205, 0.7347], ["N", 0.6844, 0.427, 0.5402], ["B", 0.4983, 0.0, 0.7015], ["Al", 0.5279, 0.8777, 0.9076], ["N", 0.9956, 0.505, 0.8245], ["O", 0.2233, 0.334, 0.55], ["N", 0.0293, 0.2058, 0.9519], ["B", 0.9145, 0.0077, 0.6375], ["Al", 0.9517, 0.6188, 0.7159], ["N", 0.9458, 0.3099, 0.5209], ["O", 0.1707, 0.3052, 0.7045], ["N", 0.8882, 0.5017, 0.4649], ["Al", 0.3146, 0.3612, 0.6834], ["Al", 0.1343, 0.7986, 0.8471], ["Al", 0.6344, 0.2747, 0.5653], ["N", 0.0773, 0.0817, 0.5318], ["Al", 0.3674, 0.9754, 0.5626], ["O", 0.7528, 0.0625, 0.8172], ["O", 0.18, 0.4312, 0.8668], ["N", 0.7274, 0.8519, 0.5655], ["Al", 0.2983, 0.0432, 0.8916], ["Al", 0.8896, 0.0855, 0.7823], ["N", 0.9023, 0.9449, 0.7543], ["N", 0.3377, 0.1303, 0.5713], ["Al", 0.5384, 0.5388, 0.7079], ["O", 0.3863, 0.4853, 0.9061], ["N", 0.8908, 0.0221, 0.8993], ["O", 0.5602, 0.5188, 0.4627], ["B", 0.3122, 0.6117, 0.5214], ["N", 0.7316, 0.7691, 0.4727], ["O", 0.0227, 0.6811, 0.4651], ["N", 0.9279, 0.3287, 0.6454], ["O", 0.3687, 0.8788, 0.9812], ["Al", 0.8633, 0.393, 0.8312], ["B", 0.4806, 0.6251, 0.539], ["Al", 0.4523, 0.7674, 0.7319], ["Al", 0.569, 0.2657, 0.7192], ["B", 0.1269, 0.1318, 0.9511], ["O", 0.7642, 0.4248, 0.8734], ["Al", 0.582, 0.7843, 0.5836], ["Al", 0.242, 0.2305, 0.6012], ["O", 0.4517, 0.7893, 0.8707], ["N", 0.7392, 0.0653, 0.9583], ["N", 0.1833, 0.6111, 0.513], ["B", 0.8327, 0.9903, 0.937], ["B", 0.0856, 0.5544, 0.9419], ["O", 0.0641, 0.8102, 0.5624], ["Al", 0.1015, 0.2613, 0.5197], ["N", 0.6066, 0.6384, 0.5533], ["N", 0.866, 0.0174, 0.5047], ["B", 0.9959, 0.0215, 0.499], ["Al", 0.8504, 0.4475, 0.5179], ["O", 0.8393, 0.823, 0.8333], ["O", 0.9584, 0.1878, 0.7395], ["O", 0.5532, 0.1071, 0.6854], ["Al", 0.1229, 0.1825, 0.7456], ["N", 0.6425, 0.7344, 0.6387], ["N", 0.2368, 0.2081, 0.4803], ["O", 0.9933, 0.9935, 0.6679], ["N", 0.5231, 0.8765, 0.6918], ["N", 0.0593, 0.7292, 0.7986], ["N", 0.2903, 0.3646, 0.6291], ["N", 0.3993, 0.8815, 0.4293], ["O", 0.4512, 0.868, 0.5868], ["Al", 0.3472, 0.2363, 0.5264], ["Al", 0.7719, 0.8449, 0.6235], ["N", 0.9923, 0.2981, 0.8617], ["B", 0.466, 0.106, 0.7606], ["B", 0.0457, 0.2285, 0.8262], ["B", 0.6821, 0.6011, 0.6417], ["O", 0.74, 0.5521, 0.9568], ["Al", 0.8479, 0.3122, 0.7396], ["N", 0.854, 0.9005, 0.4217], ["Al", 0.9023, 0.8029, 0.7802], ["B", 0.2955, 0.5023, 0.7847], ["N", 0.5651, 0.7729, 0.9511], ["N", 0.5603, 0.2234, 0.9487], ["N", 0.4082, 0.7038, 0.5149], ["Al", 0.7224, 0.7538, 0.9345], ["B", 0.6886, 0.1842, 0.9453], ["N", 0.2119, 0.5471, 0.7579], ["Al", 0.8347, 0.438, 0.9293], ["O", 0.7417, 0.2431, 0.4651], ["N", 0.5456, 0.1911, 0.7707], ["B", 0.1461, 0.6789, 0.4765], ["N", 0.02, 0.6704, 0.9498], ["N", 0.369, 0.3864, 0.9757], ["N", 0.9583, 0.9917, 0.5921], ["N", 0.8286, 0.6864, 0.8985], ["N", 0.1405, 0.569, 0.5951], ["Al", 0.0362, 0.3979, 0.6863], ["N", 0.9601, 0.4465, 0.7342], ["N", 0.9989, 0.4991, 0.9091], ["N", 0.2484, 0.9034, 0.8652], ["N", 0.7789, 0.0133, 0.6361], ["O", 0.2665, 0.689, 0.8526], ["Al", 0.8391, 0.1909, 0.5084], ["N", 0.9016, 0.617, 0.5289], ["O", 0.6825, 0.8844, 0.8927], ["O", 0.0057, 0.1134, 0.8193], ["N", 0.329, 0.1967, 0.8707], ["N", 0.7719, 0.2629, 0.9197], ["B", 0.704, 0.3109, 0.884], ["O", 0.6822, 0.5346, 0.6786], ["Al", 0.7524, 0.3828, 0.6487], ["Al", 0.7544, 0.9401, 0.468], ["B", 0.0187, 0.6342, 0.8282], ["O", 0.0507, 0.7579, 0.7182], ["O", 0.6662, 0.2635, 0.6191], ["N", 0.2205, 0.054, 0.9475], ["N", 0.1361, 0.2834, 0.7959], ["Al", 0.3116, 0.536, 0.8624], ["Al", 0.1709, 0.7173, 0.7544], ["B", 0.9583, 0.6422, 0.9083], ["B", 0.3326, 0.801, 0.8643], ["N", 0.0629, 0.0011, 0.4618], ["N", 0.2308, 0.7484, 0.4548], ["Al", 0.7562, 0.7235, 0.5258], ["B", 0.9967, 0.2554, 0.6233], ["N", 0.7067, 0.144, 0.5416], ["N", 0.0305, 0.56, 0.6676], ["N", 0.4625, 0.3902, 0.7061], ["B", 0.6976, 0.6683, 0.7512], ["B", 0.5455, 0.7681, 0.6691], ["Al", 0.61, 0.1597, 0.492], ["B", 0.3241, 0.4575, 0.9404], ["N", 0.8462, 0.8733, 0.9675], ["B", 0.2834, 0.9535, 0.7406], ["N", 0.3949, 0.5179, 0.5449], ["B", 0.9375, 0.6063, 0.484], ["B", 0.9877, 0.855, 0.5907], ["N", 0.5744, 0.654, 0.75], ["N", 0.4071, 0.0257, 0.7358], ["N", 0.8194, 0.681, 0.7484], ["N", 0.7224, 0.521, 0.6101], ["B", 0.086, 0.5713, 0.632], ["Al", 0.1991, 0.0445, 0.4907], ["Al", 0.0271, 0.9358, 0.7182], ["N", 0.6024, 0.0241, 0.46], ["N", 0.0771, 0.1856, 0.6015], ["Al", 0.3615, 0.8217, 0.4804], ["O", 0.3164, 0.9494, 0.5114], ["O", 0.4671, 0.6698, 0.681], ["N", 0.3791, 0.378, 0.439], ["Al", 0.4867, 0.1895, 0.8951], ["N", 0.3014, 0.8213, 0.7469], ["N", 0.0098, 0.7025, 0.868], ["O", 0.459, 0.0232, 0.9043]]}, "structure_after_r2scan": {"lattice_angstrom": [[10.88, 0.0, 0.0], [0.0, 10.88, 0.0], [0.0, 0.0, 32.419]], "sites_fractional": [["Si", 0.9889, 0.9675, 0.417], ["Si", 0.2826, 0.2634, 0.4344], ["Si", 0.9294, 0.4424, 0.4197], ["Si", 0.2828, 0.7852, 0.411], ["Si", 0.5141, 0.977, 0.4212], ["Si", 0.7826, 0.2761, 0.4172], ["Si", 0.4845, 0.4779, 0.4228], ["Si", 0.7745, 0.7577, 0.424], ["Si", 0.1229, 0.3666, 0.3875], ["Si", 0.3848, 0.1259, 0.3834], ["Si", 0.1285, 0.8762, 0.3719], ["Si", 0.3807, 0.6203, 0.3778], ["Si", 0.6244, 0.3721, 0.3787], ["Si", 0.8826, 0.1232, 0.3782], ["Si", 0.6345, 0.8628, 0.3748], ["Si", 0.8725, 0.6144, 0.3781], ["Si", 0.0053, 0.2517, 0.3375], ["Si", 0.2565, 0.0094, 0.3363], ["Si", 0.9975, 0.7446, 0.3359], ["Si", 0.2449, 0.495, 0.3396], ["Si", 0.4989, 0.2486, 0.3371], ["Si", 0.7523, 0.001, 0.3364], ["Si", 0.5006, 0.7461, 0.3351], ["Si", 0.7447, 0.4989, 0.3355], ["Si", 0.125, 0.125, 0.2936], ["Si", 0.375, 0.375, 0.2936], ["Si", 0.125, 0.625, 0.2936], ["Si", 0.375, 0.875, 0.2936], ["Si", 0.625, 0.125, 0.2936], ["Si", 0.875, 0.375, 0.2936], ["Si", 0.625, 0.625, 0.2936], ["Si", 0.875, 0.875, 0.2936], ["Si", 0.0, 0.0, 0.2517], ["Si", 0.25, 0.25, 0.2517], ["Si", 0.0, 0.5, 0.2517], ["Si", 0.25, 0.75, 0.2517], ["Si", 0.5, 0.0, 0.2517], ["Si", 0.75, 0.25, 0.2517], ["Si", 0.5, 0.5, 0.2517], ["Si", 0.75, 0.75, 0.2517], ["Si", 0.125, 0.375, 0.2097], ["Si", 0.375, 0.125, 0.2097], ["Si", 0.125, 0.875, 0.2097], ["Si", 0.375, 0.625, 0.2097], ["Si", 0.625, 0.375, 0.2097], ["Si", 0.875, 0.125, 0.2097], ["Si", 0.625, 0.875, 0.2097], ["Si", 0.875, 0.625, 0.2097], ["Si", 0.0, 0.25, 0.1678], ["Si", 0.25, 0.0, 0.1678], ["Si", 0.0, 0.75, 0.1678], ["Si", 0.25, 0.5, 0.1678], ["Si", 0.5, 0.25, 0.1678], ["Si", 0.75, 0.0, 0.1678], ["Si", 0.5, 0.75, 0.1678], ["Si", 0.75, 0.5, 0.1678], ["Si", 0.125, 0.125, 0.1258], ["Si", 0.375, 0.375, 0.1258], ["Si", 0.125, 0.625, 0.1258], ["Si", 0.375, 0.875, 0.1258], ["Si", 0.625, 0.125, 0.1258], ["Si", 0.875, 0.375, 0.1258], ["Si", 0.625, 0.625, 0.1258], ["Si", 0.875, 0.875, 0.1258], ["Si", 0.0044, 0.9978, 0.0832], ["Si", 0.251, 0.2458, 0.084], ["Si", 0.9965, 0.5062, 0.0835], ["Si", 0.2468, 0.7514, 0.0816], ["Si", 0.4962, 0.008, 0.0835], ["Si", 0.7456, 0.2508, 0.0841], ["Si", 0.4978, 0.5042, 0.0833], ["Si", 0.745, 0.7533, 0.0849], ["Si", 0.1178, 0.3672, 0.0451], ["Si", 0.3776, 0.133, 0.0377], ["Si", 0.12, 0.8729, 0.036], ["Si", 0.3758, 0.6291, 0.0391], ["Si", 0.6173, 0.3744, 0.0415], ["Si", 0.8754, 0.1245, 0.0447], ["Si", 0.6183, 0.8772, 0.0438], ["Si", 0.8726, 0.6404, 0.0413], ["Si", 0.9734, 0.2698, 0.0013], ["Si", 0.2712, 0.983, 0.9978], ["Si", 0.9706, 0.7713, 0.9905], ["Si", 0.2584, 0.4751, 0.0064], ["Si", 0.4824, 0.2794, 0.9923], ["Si", 0.7677, 0.9805, 0.0054], ["Si", 0.4839, 0.7805, 0.9968], ["Si", 0.7712, 0.4818, 0.0071], ["B", 0.6798, 0.5123, 0.5727], ["Al", 0.0613, 0.6424, 0.5551], ["O", 0.9131, 0.7793, 0.622], ["Al", 0.7784, 0.9677, 0.8597], ["N", 0.6081, 0.2418, 0.865], ["B", 0.866, 0.7433, 0.8685], ["N", 0.7763, 0.3162, 0.793], ["Al", 0.0743, 0.4378, 0.7799], ["N", 0.1997, 0.5086, 0.957], ["Al", 0.9223, 0.1779, 0.9053], ["Al", 0.7889, 0.9967, 0.561], ["N", 0.8789, 0.3854, 0.9873], ["B", 0.0439, 0.4254, 0.8728], ["B", 0.0399, 0.0701, 0.5772], ["Al", 0.6627, 0.2074, 0.8134], ["N", 0.7245, 0.2729, 0.6993], ["Al", 0.2639, 0.3052, 0.8404], ["N", 0.354, 0.4451, 0.8194], ["Al", 0.2684, 0.4507, 0.5848], ["Al", 0.6909, 0.1378, 0.6611], ["N", 0.5042, 0.2625, 0.5217], ["Al", 0.4686, 0.4115, 0.4972], ["N", 0.1681, 0.0156, 0.738], ["N", 0.7079, 0.4125, 0.5462], ["B", 0.4932, 0.9944, 0.7034], ["Al", 0.5265, 0.8759, 0.9089], ["N", 0.9932, 0.5003, 0.8287], ["O", 0.2242, 0.3146, 0.5531], ["N", 0.0235, 0.1997, 0.9546], ["B", 0.9093, 0.9989, 0.6403], ["Al", 0.9489, 0.6119, 0.7175], ["N", 0.9512, 0.297, 0.5214], ["O", 0.1683, 0.2989, 0.7074], ["N", 0.8938, 0.4956, 0.4676], ["Al", 0.3128, 0.3548, 0.6856], ["Al", 0.1225, 0.7951, 0.8511], ["Al", 0.6385, 0.2714, 0.5662], ["N", 0.0796, 0.0672, 0.5344], ["Al", 0.3621, 0.958, 0.567], ["O", 0.7589, 0.0691, 0.8166], ["O", 0.1749, 0.4242, 0.8707], ["N", 0.7222, 0.8416, 0.5676], ["Al", 0.2913, 0.0376, 0.8955], ["Al", 0.8941, 0.0745, 0.7835], ["N", 0.9034, 0.9343, 0.7566], ["N", 0.3363, 0.1124, 0.5775], ["Al", 0.5334, 0.535, 0.7112], ["O", 0.3839, 0.4845, 0.9095], ["N", 0.8889, 0.013, 0.9007], ["O", 0.5544, 0.5144, 0.4663], ["B", 0.3112, 0.6082, 0.5234], ["N", 0.7294, 0.7614, 0.4748], ["O", 0.0217, 0.6806, 0.4683], ["N", 0.9273, 0.3192, 0.6485], ["O", 0.3709, 0.8767, 0.985], ["Al", 0.8565, 0.3926, 0.8335], ["B", 0.4849, 0.6083, 0.5385], ["Al", 0.4463, 0.7636, 0.7338], ["Al", 0.5656, 0.2609, 0.7212], ["B", 0.1208, 0.125, 0.9535], ["O", 0.7601, 0.4192, 0.8771], ["Al", 0.5772, 0.7684, 0.5845], ["Al", 0.2393, 0.2188, 0.6043], ["O", 0.4351, 0.7768, 0.8792], ["N", 0.7373, 0.0585, 0.9602], ["N", 0.1822, 0.6106, 0.516], ["B", 0.8378, 0.9833, 0.9403], ["B", 0.08, 0.5506, 0.9443], ["O", 0.0636, 0.8003, 0.568], ["Al", 0.1047, 0.245, 0.5206], ["N", 0.6073, 0.621, 0.555], ["N", 0.8664, 0.0073, 0.5072], ["B", 0.996, 0.0113, 0.5011], ["Al", 0.8564, 0.4371, 0.5203], ["O", 0.8327, 0.8188, 0.8358], ["O", 0.9531, 0.1844, 0.7443], ["O", 0.5475, 0.1023, 0.6877], ["Al", 0.1196, 0.1778, 0.7483], ["N", 0.6341, 0.7264, 0.6411], ["N", 0.2431, 0.1944, 0.4832], ["O", 0.9911, 0.9875, 0.6703], ["N", 0.5134, 0.8706, 0.6933], ["N", 0.0526, 0.7234, 0.8024], ["N", 0.2885, 0.3551, 0.6313], ["N", 0.3972, 0.8796, 0.4321], ["O", 0.446, 0.8507, 0.5911], ["Al", 0.3494, 0.2106, 0.5318], ["Al", 0.7629, 0.8377, 0.6257], ["N", 0.986, 0.2922, 0.8635], ["B", 0.4633, 0.1003, 0.7628], ["B", 0.0419, 0.2228, 0.8284], ["B", 0.6757, 0.5942, 0.6454], ["O", 0.7243, 0.5277, 0.9585], ["Al", 0.8422, 0.3105, 0.7421], ["N", 0.8553, 0.8928, 0.4246], ["Al", 0.897, 0.7941, 0.7831], ["B", 0.2939, 0.4969, 0.7884], ["N", 0.564, 0.7646, 0.9526], ["N", 0.5588, 0.2181, 0.9515], ["N", 0.4114, 0.6961, 0.5179], ["Al", 0.6867, 0.6716, 0.9364], ["B", 0.6862, 0.1754, 0.9475], ["N", 0.2084, 0.5423, 0.7624], ["Al", 0.8361, 0.4201, 0.9319], ["O", 0.7416, 0.2343, 0.4666], ["N", 0.5421, 0.186, 0.773], ["B", 0.1446, 0.6779, 0.4793], ["N", 0.0131, 0.6649, 0.9524], ["N", 0.3666, 0.3845, 0.9792], ["N", 0.9522, 0.9831, 0.5944], ["N", 0.8143, 0.6844, 0.9024], ["N", 0.1369, 0.5537, 0.5966], ["Al", 0.0345, 0.3907, 0.6887], ["N", 0.9591, 0.4415, 0.7369], ["N", 0.9914, 0.4932, 0.9119], ["N", 0.2375, 0.8979, 0.8696], ["N", 0.7745, 0.0037, 0.6407], ["O", 0.2512, 0.6822, 0.8576], ["Al", 0.8391, 0.1823, 0.5098], ["N", 0.902, 0.6112, 0.5313], ["O", 0.6547, 0.9076, 0.8823], ["O", 0.0067, 0.1058, 0.8216], ["N", 0.3254, 0.1902, 0.874], ["N", 0.7699, 0.255, 0.9221], ["B", 0.7005, 0.3031, 0.8866], ["O", 0.6761, 0.5319, 0.6831], ["Al", 0.7503, 0.3738, 0.6503], ["Al", 0.7539, 0.9325, 0.4703], ["B", 0.0118, 0.6303, 0.8321], ["O", 0.0487, 0.7497, 0.721], ["O", 0.6627, 0.255, 0.6211], ["N", 0.215, 0.0479, 0.9516], ["N", 0.1333, 0.2792, 0.7988], ["Al", 0.3043, 0.5313, 0.8663], ["Al", 0.1663, 0.7111, 0.7581], ["B", 0.9472, 0.6372, 0.9115], ["B", 0.3187, 0.7935, 0.87], ["N", 0.0613, 0.9956, 0.4634], ["N", 0.231, 0.7454, 0.4577], ["Al", 0.7527, 0.7112, 0.5276], ["B", 0.9942, 0.2451, 0.6257], ["N", 0.7065, 0.1358, 0.5434], ["N", 0.0314, 0.5526, 0.67], ["N", 0.4574, 0.386, 0.7102], ["B", 0.6933, 0.6636, 0.7532], ["B", 0.5358, 0.7619, 0.6705], ["Al", 0.6096, 0.1539, 0.4944], ["B", 0.3199, 0.4533, 0.9431], ["N", 0.8687, 0.8894, 0.9738], ["B", 0.2785, 0.9475, 0.7436], ["N", 0.3884, 0.5048, 0.5434], ["B", 0.9384, 0.6026, 0.4866], ["B", 0.981, 0.846, 0.5942], ["N", 0.5698, 0.6533, 0.7531], ["N", 0.4042, 0.0185, 0.7387], ["N", 0.8162, 0.6725, 0.751], ["N", 0.7177, 0.5137, 0.6148], ["B", 0.0841, 0.5607, 0.6337], ["Al", 0.1999, 0.0306, 0.4914], ["Al", 0.0261, 0.9264, 0.7198], ["N", 0.601, 0.0162, 0.4635], ["N", 0.0737, 0.1736, 0.604], ["Al", 0.365, 0.8136, 0.4828], ["O", 0.3164, 0.9391, 0.5149], ["O", 0.4583, 0.6638, 0.6842], ["N", 0.3819, 0.3779, 0.4469], ["Al", 0.4836, 0.1786, 0.8978], ["N", 0.2963, 0.816, 0.7509], ["N", 0.9965, 0.6979, 0.8718], ["O", 0.4475, 0.0174, 0.9111]]}, "definitions": "The barrier for holes is the channel's valence edge less the insulator's, and that for electrons is the insulator's conduction edge less the channel's. By our own rule, the glass's valence edge passes over one filled level for every 20 anions, which in oxides usually puts it 0.2 to 0.7 eV under the highest, and with nitrogen can put it further. Its conduction edge passes over up to as many empty levels that are spread over fewer than ten atoms.", "run_times": ["r²SCAN and HSE06 on the channel's crystal in our DFT code (8 atoms): 26 s on 16 vCPUs (Intel Xeon).", "melt, quench and vibrations of the glass with PET-MAD, 6 runs (137 atoms): 3,500 to 3,659 s each on 4 vCPUs (AMD EPYC).", "r²SCAN relaxation of the glass in our DFT code, 6 runs (137 atoms): 143 to 413 s each on 16 vCPUs (AMD EPYC, Intel Xeon).", "levels of the glass in our DFT code, once with HSE06 and twice with dielectric-dependent PBE0, 6 runs (137 atoms): 150 to 351 s each on 16 vCPUs (AMD EPYC, Intel Xeon).", "melt and quench of the insulator on the channel with PET-MAD, 10 runs (258 atoms): 602 to 1,133 s each on 16 vCPUs (AMD EPYC, Intel Xeon).", "r²SCAN relaxation of the stack in our DFT code, 10 runs (258 atoms): 82 to 277 s each on 16 vCPUs (AMD EPYC, Intel Xeon)."]}